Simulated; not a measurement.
{"formula": "MnCoNiSn", "space_group": "F-43m", "property": "magnetic ground state among collinear orders", "method": {"name": "r²SCAN", "program": "dft", "known_error": "On metals of V to Ni other than oxides and halides in our tests, it told rightly whether a magnet has a net moment or is an antiferromagnet in 82 of 96, made strong magnets' net moments 14% too large on average, and gave moments to 13 of 22 that have no magnetic order. Its competing phases and elements may have used one too. Put on one zero, their energies agreed within 0.13 meV per atom in nine of ten, but about one magnetic run in fifty ended in another state."}, "notes": ["The moments are spins alone, and a site's is that within a sphere whose radius is about 0.4 of its atom's shortest bond.", "The values with spin–orbit coupling rest on a further run, with no atom moved and the spins started along c. All the others leave it out.", "The polarisation is averaged over about 0.1 eV.", "Moments that are too large can reverse the polarisation's sign, as they do in iron.", "In our tests r²SCAN made most magnetic metals' net moments too large, a few by over half. A weak moment can be several times too large, and even a large one may not be real."], "caution": "Some of these results are doubtful; see the notes after them.", "values": {"magnetic_order": "ferromagnetic", "kind_of_order_is_decided_in_this_method": true, "net_moment_μB_per_formula_unit": 5.97, "magnetisation_T": 1.26, "site_moments_μB": {"Mn": 3.79, "Co": 1.59, "Ni": 0.65}, "spin_polarisation_at_fermi_level_percent": 40, "with_spin_orbit": {"sizes_of_spin_moments_μB": {"Mn": 3.79, "Co": 1.59, "Ni": 0.65}, "net_spin_moment_μB_per_formula_unit": 5.96}, "without_it_on_the_same_k_points": {"sizes_of_spin_moments_μB": {"Mn": 3.79, "Co": 1.59, "Ni": 0.65}, "net_spin_moment_μB_per_formula_unit": 5.96}, "list_of_orders": [{"order": "parallel spins", "energy_meV_per_magnetic_atom": 0}, {"order": "spins opposed in 1/4 of the Co–Mn pairs at 2.61 Å, none of the Mn–Mn pairs at 4.27 Å and half of the Co–Co pairs at 4.27 Å", "energy_meV_per_magnetic_atom": 46}, {"order": "spins opposed in 1/4 of the Co–Mn pairs at 2.61 Å, half of the Mn–Mn pairs at 4.27 Å and none of the Co–Co pairs at 4.27 Å", "energy_meV_per_magnetic_atom": 67}, {"order": "Co opposed to Mn (spins opposed in all of the Co–Mn pairs at 2.61 Å, none of the Mn–Mn pairs at 4.27 Å and none of the Co–Co pairs at 4.27 Å)", "energy_meV_per_magnetic_atom": 201}]}, "measured": ["Measured: saturation moment per atom 1.2 μB (5 K, magnetisation isotherm to 50 kOe)."], "structure": {"cell": {"a": 6.037}, "sites": [["Mn", "4a", 0, 0, 0], ["Co", "4c", 0.25, 0.25, 0.25], ["Ni", "4d", 0.75, 0.75, 0.75], ["Sn", "4b", 0.5, 0.5, 0.5]], "relaxed_in": "r²SCAN", "starting_structure": "a calculated one from the Materials Project"}, "ground_state": {"method": "r²SCAN", "program": "dft", "energy_above_hull_meV_per_atom": 0}, "notes_on_the_results": {"notes": ["By their coarse meshes of k-points, the list's energies can be several meV off.", "This is the lowest state found from ten collinear starts. The list's distances and energies, per Mn or Co or Ni atom, are from rougher runs with fewer k-points, on the structure relaxed from parallel spins. With the two compared states relaxed and with the full k-points, the best other state of short period (spins opposed in 1/4 of the Co–Mn pairs at 2.61 Å, half of Mn–Mn at 4.27 Å and half of Co–Co at 4.27 Å) lies 103 meV per Mn or Co or Ni atom higher. An order that turns over less often, as with two layers up and two down, lies closer to parallel spins, at +46 meV per Mn or Co or Ni atom in the rougher runs, but isn't counted as the best other state. At least one more order whose period is longer than the shortest in its direction lies closer too, and isn't counted either. The list leaves out further states, from +91 up.", "The minority spin has a gap of 0.25 eV, with the Fermi level within 0.05 eV of its upper edge."]}}